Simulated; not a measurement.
{"formula": "Y4Ni2Ge4Bi", "space_group": "C2/m", "property": "electric field gradients and quadrupole couplings", "method": {"name": "r²SCAN", "program": "our DFT code", "known_error": "In our tests on 74 crystals, 83 quadrupole couplings of various elements lay typically 10% from the measured ones, and within 25% four times in five, though small ones can be far off."}, "notes": ["The gradients are for atoms at rest. Vzz is the tensor's principal value of largest size. A coupling is the size of eQVzz/h, for the isotope's tabulated quadrupole moment Q (Stone, IAEA, INDC(NDS)-0833, 2021, and for Bi arXiv:2503.19488). A site's number counts its element's sites in the structure's order. The gradients are calculated with harder PAW data than usual, which can change the gradients at elements other than Bi by about a tenth.", "Spin–orbit coupling is left out, which can move the gradients at and beside Bi. In our tests it moved some heavy elements' by next to nothing, and Bi's in Bi₂Se₃ by over half.", "The gradient at Ni is less sure than the known error says. In our repeats of gradients over 0.3 × 10²¹ V/m² that passed our other checks, our DFT code's and VASP's sizes differed by over a quarter at 17 of 48 sites of Ni and 12 of 44 of Ir, against 4% of all others."], "caution": "Some of these results are doubtful; see the notes after them.", "values": {"sites": {"Y1": {"Vzz_1e21_V_per_m2": 6.03, "asymmetry": 1.0}, "Y2": {"Vzz_1e21_V_per_m2": 4.27, "asymmetry": 0.42}, "Ni": {"Vzz_1e21_V_per_m2": 1.65, "asymmetry": 0.44, "isotope": "61Ni", "quadrupole_coupling_size_MHz": 6.47, "highest_NQR_line_MHz": 3.34}, "Ge1": {"Vzz_1e21_V_per_m2": -8.83, "asymmetry": 0.48, "isotope": "73Ge", "quadrupole_coupling_size_MHz": 41.8, "highest_NQR_line_MHz": 6.84}, "Ge2": {"Vzz_1e21_V_per_m2": 9.86, "asymmetry": 0.15, "isotope": "73Ge", "quadrupole_coupling_size_MHz": 46.7, "highest_NQR_line_MHz": 7.77}, "Bi": {"Vzz_1e21_V_per_m2": -66.5, "asymmetry": 0.49, "Vzz_axis": "along b", "isotope": "209Bi", "quadrupole_coupling_size_MHz": 679, "highest_NQR_line_MHz": 111}}}, "structure": {"cell": {"a": 15.742, "b": 4.195, "c": 7.219, "beta": 109.38}, "sites": [["Y", "4i", 0.3435, 0, 0.0644], ["Y", "4i", 0.4092, 0, 0.6127], ["Ni", "4i", 0.2177, 0, 0.6215], ["Ge", "4i", 0.0699, 0, 0.6529], ["Ge", "4i", 0.2096, 0, 0.2704], ["Bi", "2a", 0, 0, 0]], "relaxed_in": "r²SCAN", "starting_structure": "a calculated one, made by putting other elements into a structure from the Materials Project or the Crystallography Open Database and relaxing it with the learned potential PET-OMat"}, "ground_state": {"method": "r²SCAN", "program": "our DFT code", "energy_above_hull_meV_per_atom": 66, "magnetic_order": "none"}, "notes_on_the_results": {"notes": ["By Löwdin's projections, Bi's p orbital along the axis of Vzz holds 1.34 electrons, and the two across it 1.00 each on average. These counts move charge from anions to cations, so they compare only between sites with like neighbours, and to about 0.03 electron. In our tests such counts followed large changes of a gradient, but not always those of about 10%.", "At Y1, Y2, Ni, Ge1 and Ge2, a coarser mesh of k-points may change the gradient by up to a quarter, or by 0.04 × 10²¹ V/m² where it is small.", "Where the asymmetry is near 1, Vzz's sign and axis say little."]}, "run_times": {"this_property": ["Our DFT code, r²SCAN single point with electric field gradients, 2 runs (11 atoms, 800 eV cutoff): 50 s (432 k-points) and 86 s (972 k-points) on 16 vCPUs.", "Our DFT code, r²SCAN single point (11 atoms, 432 k-points): 27 s on 16 vCPUs (AMD EPYC).", "Together these used 43 vCPU-minutes."]}}